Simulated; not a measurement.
{"formula": "SrCoPH", "space_group": "P4/nmm", "property": "optical response and colour of a metal", "method": {"name": "r²SCAN", "program": "dft", "known_error": "In our tests on 21 metals, its reflectance near 633 nm missed the measured one by 4 percentage points in the median, but by 19 to 28 in copper, TiN and AuAl₂, and in an earlier test by 38 in VN."}, "notes": ["The spectrum is that of independent particles, without local fields or spin–orbit coupling. The free electrons' damping isn't calculated, but taken as 0.1 eV. The transitions between bands are smeared by 0.1 eV, and their lifetimes, which would smooth peaks and dips, are left out.", "A reflectance is a flat surface's at normal incidence, and the colour is that of its mirror reflection in daylight. They and ε are means over polarisations. The film is free-standing and has that mean ε, and the sunlight is AM1.5G. The sphere is far smaller than the wavelength, and a value for a range is a mean over photon energy.", "These are the figures of the magnetic order that is given, and can change much with that order. The plasma energy and colour can be far off if the moments are false.", "The lowest plasmon is taken as the first energy at which ε₁ rises through zero with an ε₂ under 2, or under 5 if that zero is sharp. The strongest peak of energy loss can lie far higher. Over 8 eV ε₁ often grazes zero, so the plasmon can be many eV wide, and another zero could have counted. Its energy hasn't been tested against measurement.", "The remaining notes are on the crystal's structure and ground state.", "r²SCAN can give a metal moments that are too large, or that the real one lacks, and can choose the wrong order."], "caution": "The crystal's structure or ground state is in some doubt; see the notes after the results.", "structure": {"origin_choice": 2, "cell": {"a": 3.861, "c": 8.519}, "sites": [["Sr", "2c", 0.25, 0.25, 0.3296], ["Co", "2a", 0.75, 0.25, 0], ["P", "2c", 0.25, 0.25, 0.8733], ["H", "2b", 0.75, 0.25, 0.5]], "relaxed_in": "r²SCAN", "starting_structure": "a calculated one, made by putting other elements into a structure from the Materials Project or the Crystallography Open Database and relaxing it with the learned potential PET-OMat"}, "values": {"unscreened_plasma_energy_of_free_electrons_eV": 3.42, "least_unscreened_plasma_energy_over_polarisations_eV": 0.33, "polarisation_of_plasmon_and_onset": "across c", "lowest_plasmon_eV": 15.54, "interband_onset_eV": null, "reflectance_percent": {"450 nm": 28, "550 nm": 30, "633 nm": 36, "650 nm": 36}, "permittivity_at_633_nm": {"ε1": 1.6, "ε2": 8.5}, "interband_ε2": {"0.5 eV": 6.7, "0.75 eV": 2.7, "1 eV": 3.7, "1.25 eV": 9.5, "1.5 eV": 9.2, "2 eV": 8.1, "3 eV": 4.4, "5 eV": 4.8}, "colour_CIELAB": {"L*": 63, "a*": 5, "b*": 4, "C*": 6}, "sunlight_absorbed_by_an_opaque_piece_percent": 62, "daylight_through_a_10_nm_film_percent": 52, "width_of_hyperbolic_range_eV": 0.64, "absorption_of_a_small_sphere_in_water_um2_per_um3": {"400 to 700 nm": 20, "700 to 1350 nm": 9.5}, "mean_interband_ε2_from_800_to_2500_nm": 6.0}, "ground_state": {"method": "r²SCAN", "program": "dft", "energy_above_hull_meV_per_atom": 0, "magnetic_order": "ferromagnetic", "kind_of_order_is_decided_in_this_method": false}, "notes_on_the_results": {"notes": ["The free electrons' plasma energy is 3.42 eV (4.2 across c and 0.3 along c). The plasmon is given for light polarised across c, where the crystal conducts best. That polarisation's ε₁ first rises through zero at 1.03 eV, but with an ε₂ of 5.8 that is too damped to count as a plasmon. The lowest zero that is sharp, or has little loss, is the plasmon at 15.54 eV. By axis, the lowest plasmons are: none under 8 eV (a zero at 1.03 eV is too damped) across c and 7.20 eV along c.", "Up to 8 eV, the mean ε₂ of the transitions between bands has local peaks of 6.6 at 0.5 eV, 11 at 1.6 eV and 6.8 at 6.0 eV. For light polarised across c, the ε₂ of the transitions between bands is already over 1 at 0.3 eV, the lowest energy that is looked at, so no onset is given. A clear window, in which it stays under 1 just above the plasmon, is looked for only where the plasmon lies under 5 eV.", "At 633 nm, by axis, ε is 0.41 + 10i across c and 4.0 + 5.1i along c. Depending on the polarisation, it reflects 42% across c and 24% along c, a contrast of 18 points.", "Between 0.5 and 5 eV, a small sphere of it in water absorbs with its most prominent peak at 3.80 eV, where its cross-section for each volume is 35 μm² per μm³ and ε is 0.90 + 3.9i for the polarisation that absorbs most. The sphere's plasmon needs ε₁ near −3.5 and a small ε₂.", "From 0.3 eV, the lowest energy that is looked at, to 0.94 eV the crystal is hyperbolic: ε₁ is negative for one polarisation and positive for another, and in both larger in size than ε₂. The loss matters least at 0.68 eV, where ε is −26 + 8.5i across c and 11 + 3.0i along c. Its upper end is set by the negative ε₁, and just beyond it ε is −4.4 + 4.8i across c.", "The remaining notes are on the crystal's structure and ground state.", "The magnetic order is undecided, since the lowest states are too close to rank with confidence."]}, "run_times": {"this_property": ["r²SCAN single point with independent-particle optics (8 atoms, 648 k-points, 324-point k-mesh for the optics, 95 bands, k·p interpolation between the k-points, spin-polarised): 86 s on 4 vCPUs (Intel Xeon)."]}}